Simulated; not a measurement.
{"formula": "CsLi3Cl4", "space_group": "Cmcm", "property": "relaxed structure and formation energy", "method": {"name": "r²SCAN", "program": "dft", "known_error": "On oxides and halides in our tests, it missed measured formation enthalpies by 0.07 eV per atom and volumes by 1% on average. Its competing phases and elements may have used any of our builds. Put on one zero, their energies agreed within 0.13 meV per atom in nine of ten, but about one magnetic run in fifty ended in another state."}, "notes": ["The hull is built from a list of measured and predicted phases of these elements, in the same method. Most of those were relaxed by a learned potential and then loosely by DFT, which in a few left the potential's cell as it was.", "A label such as Li1 counts that element's sites, in the structure's order.", "The formation energy is relative to bcc Cs, bcc Li and Cl₂ molecules.", "Our list of phases has no other structure of this formula, so none was compared.", "The gap of a halide in r²SCAN is typically 25 to 35% too narrow, by our tests."], "values": {"formation_energy_eV_per_atom": -2.109, "energy_above_hull_meV_per_atom": 18, "cohesive_energy_eV_per_atom": 3.43, "band_gap_eV": 6.18, "gap_is_direct": true, "least_direct_gap_eV": 6.18, "density_g_per_cm3": 2.66, "volume_Å3_per_atom": 23.09, "magnetic_order": "none", "dimensions_of_bonding": 3, "is_polar": false, "nearest_neighbours_Å": {"Li–Cl": 2.37, "Cs–Cl": 3.45}, "neighbours": {"Cs": "8 Cl (4 at 3.45 and 4 at 3.60 Å) [CsCl₈ cube; 2 more Cl at 4.16 Å]", "Li1, Li2 and Li3": "5 Cl at 2.37 to 2.67 Å", "Cl1": "2 Li at 2.37 and 2.43 Å (180° apart) and 4 Cs at 3.45 Å", "Cl2 and Cl3": "4 Li at 2.45 to 2.67 Å and 2 Cs at 3.60 Å", "Cl4": "5 Li (1 at 2.37, 2 at 2.45 and 2 at 2.63 Å)"}, "shortest_distances_of_other_pairs_Å": {"Li–Li": 3.33, "Cs–Li": 3.77}, "lowest_mixture_of_other_formulas": [{"formula": "CsLi2Cl3", "space_group": "Pbcn", "share_of_atoms": 0.75, "formation_energy_eV_per_atom": -2.145, "structure_is_from": "the Materials Project"}, {"formula": "LiCl", "space_group": "Fm-3m", "share_of_atoms": 0.25, "formation_energy_eV_per_atom": -2.071, "structure_is_from": "the Materials Project"}], "energy_above_that_mixture_meV_per_atom": 18}, "structure": {"cell": {"a": 4.514, "b": 31.326, "c": 5.226}, "sites": [["Cs", "4c", 0, 0.1535, 0.25], ["Li", "4c", 0, 0.033, 0.25], ["Li", "4c", 0, 0.2738, 0.25], ["Li", "4c", 0, 0.4269, 0.25], ["Cl", "4c", 0, 0.3494, 0.25], ["Cl", "4c", 0, 0.5641, 0.25], ["Cl", "4c", 0, 0.7432, 0.25], ["Cl", "4c", 0, 0.9572, 0.25]], "relaxed_in": "r²SCAN", "before_relaxation": {"source": "a calculated one from the Materials Project", "space_group": "Cmcm", "cell": {"a": 4.779, "b": 30.973, "c": 5.078}, "sites": [["Cs", "4c", 0, 0.1516, 0.25], ["Li", "4c", 0, 0.0308, 0.25], ["Li", "4c", 0, 0.2745, 0.25], ["Li", "4c", 0, 0.4323, 0.25], ["Cl", "4c", 0, 0.352, 0.25], ["Cl", "4c", 0, 0.5546, 0.25], ["Cl", "4c", 0, 0.7481, 0.25], ["Cl", "4c", 0, 0.9537, 0.25]]}}, "notes_on_the_results": {"notes": ["DFT reaches this structure both by itself and after a learned potential has taken the relaxation's first steps. No distortion of lower symmetry was looked for, except any that an order of spins or orbitals brings, so the crystal may be unstable against one.", "Through its 5 Cl, Li1 shares edges with 6 Li, and corners with 6 Li (Li–Cl–Li 113 to 166°). Through its 5 Cl, Li2 shares edges with 4 Li, and corners with 5 Li (Li–Cl–Li 134 to 180°). Through its 5 Cl, Li3 shares edges with 4 Li, and corners with 7 Li (Li–Cl–Li 113 to 180°). That count leaves out Cs.", "No moments survive from a start with parallel spins.", "The band gap is direct, at Γ."]}, "run_times": {"relaxation_and_ground_state": ["r²SCAN single point, 3 runs (16 atoms): from 20 s (30 k-points, spin-polarised) to 22 s (120 k-points) on 4 vCPUs (Intel Xeon), summing to 63 s.", "r²SCAN relaxation, 2 runs (16 atoms): 19 s (20 k-points, 5 steps) and 25 s (30 k-points, 6 steps) on 4 vCPUs (Intel Xeon).", "r²SCAN single point with band energies (16 atoms, 30 k-points, bands at 43 k-points): 10 s on 16 vCPUs (Intel Xeon).", "r²SCAN single point with band energies (16 atoms, 30 k-points, bands at 9 k-points): 11 s on 4 vCPUs (Intel Xeon).", "Together these used 11 vCPU-minutes."]}}